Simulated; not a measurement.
{"film": "amorphous In–Ga oxide (In:Ga = 1:5)", "defect": "one added H", "method": "Plane-wave PAW DFT in VASP 6.6.1, with the potentials In_d, Ga_d_GW, Zn, O and H, at 450 eV, in a periodic amorphous cell of about 72 metal atoms, made self-consistent at the one k-point (¼, ¼, ¼). Each run begins with a rough one in PBEsol, which in a charged cell gives a BRMIX warning, as it starts from neutral atoms. Every run is a single point at a structure that r²SCAN relaxed in our DFT code, in a cell that a learned potential had quenched. A defect's structure is a minimum from a search about one site. It needn't be the lowest there, nor its charge the stable one. The cell has one defect for about 100 O, and a uniform background cancels any charge. Its O are matched to the perfect film's by the least movement, which also names any vacant site, and a distance from the defect is from the nearest of that site and its H. r²SCAN and LAK are meta-GGAs, and HSE06 is a screened hybrid. A shift is a core electron's binding energy, as XPS sees it, less its element's mean in the perfect cell. An initial-state shift has no hole, and is that of the depth of r²SCAN's 1s level, for the metals too. A shift with the hole comes from the cost in total energy of taking an electron from one atom's O 1s, In 3d, Ga 2p or Zn 2p shell and out of the cell, while the valence electrons relax, without spin, and the atoms and the other core electrons are held. That cost less the 1s level's depth is set against its mean over eight O, or two atoms of that metal, drawn at random from the perfect cell, and the difference is added to the initial-state shift. A defect's cell is aligned with the perfect one on the levels of the half of the atoms that lie furthest from the defect. The atoms described are any hydroxyl's O, the nearest metal to any H on metal and, where electrons are trapped, the nearby metal or pair of metals whose spheres gain most s electrons in r²SCAN. Beside an H, those must also match the metals that hold the electrons in our DFT code. If that leaves no O or no metal, the most changed one is added, which is that within 4 Å whose 1s level the defect moves most, up or down. In, Ga and Zn count as bonded to O within 2.65, 2.35 and 2.5 Å, and to H within 2.45, 2.2 and 2.25, and H to O within 1.3.", "film's_making": "The film is modelled by 8 cubic, periodic and stoichiometric cells of 180 atoms, with no surface and no hydrogen of their own. A learned potential cooled each from a melt, at 10 K/ps from 1,900 to 700 K, at no pressure. r²SCAN relaxed the cells to zero pressure, though a cube keeps a shear stress of about 1 GPa, and aged them: it put a vacancy (neutral, and +2) or a proton at each O, or a hydride beside each metal atom, relaxed, undid that and relaxed again, and kept any form that was over 0.04 eV lower with no O–O or metal–metal bond. A wider search can still find lower ones. A sputtered or ALD film isn't made so, and its structure may differ.", "known_errors": "An initial-state shift can have the wrong sign beside a defect: in our first 450 or so defects, r²SCAN's hole added 0.4 to 1.0 eV at a hydroxyl, and took 0.3 to 1.0 eV from a metal with trapped electrons, 0.2 ± 0.1 from a hydride's metal and 0.1 ± 0.2 from an O beside a vacancy. Beside a charged defect that was alone, with no free carriers, the shifts would be roughly 0.2 eV higher for each positive charge and lower for each negative one, which can be 100% of them, and that isn't added. The few drawn atoms leave the zero of the shifts with a hole unsure by about 0.04 eV, or 8% of a shift of 0.5 eV. In five defects' cells, a cutoff of 600 eV or four k-points moved r²SCAN's shifts by at most 0.01 eV, or 2% of their mean size. Between gases, such shifts were within about 5% of those of PySCF with all electrons, though each metal had only two or three gases. No larger cell was tried, and no second code has repeated a film.", "lab_check": "Against hydroxyls' measured O 1s shifts in eight crystalline hydroxides and oxyhydroxides, r²SCAN's were 14% (0.16 eV) off on average, mostly too small, which passes our bar of 25%. LAK's and HSE06's were 12% off. In amorphous InGaZnO₄, ZnGa₂O₄ and ZnAl₂O₄, seven separations of O 1s from a metal's line, less the same in that metal's own oxide, were 92% (0.23 eV) off in r²SCAN, which misses that bar, though the sources themselves scatter by 0.1 to 0.3 eV. The shifts of metal–metal bonds in GaSe and InSe had the right sign and were 33% too small, but are too few for a test. No shift at a vacancy or a hydride was checked.", "series": "XPS shifts: added H atoms in amorphous In–Ga oxide (In:Ga = 1:5)", "cell": {"name": "cell 3, site 167", "atoms_with_no_defect": "In12 Ga60 O108", "side_Å": 13.06, "film's_density_g/cm³": 5.5}, "charge": "−1", "hydrogen_is": "a hydroxyl", "atoms_within_4_Å_of_the_defect_or_described_below,_by_their_numbers_in_this_cell,_xyz_in_Å": "H 180: 0.00 0.00 0.00; O 158: 0.67 0.70 0.14; O 135: -0.10 -1.10 -1.36; O 93: -2.04 0.60 -0.24; Ga 63: 0.86 0.42 -2.01; Ga 35: 1.50 -0.05 1.69; O 167: -0.54 -0.52 2.13; Ga 17: -0.84 2.16 -0.17; Ga 52: -2.22 -0.57 1.33; Ga 69: 1.32 -2.17 -0.88; O 141: 2.02 -1.61 0.73; O 74: 0.15 2.09 -1.86; Ga 28: -1.69 -1.98 -1.38; O 77: 2.42 -0.59 -1.81; O 149: -2.19 -2.22 0.37; O 163: 3.27 0.67 0.90; O 166: 1.64 1.69 2.55; O 96: 0.23 -3.52 -0.06; In 2: -0.29 2.77 2.38; Ga 40: 3.76 -0.22 -0.59; O 111: -2.43 -1.04 -2.77; O 175: 0.45 -0.02 -3.81; Ga 42: -0.14 -1.71 3.45; O 89: 1.63 -1.05 3.40; In 9: -3.45 0.79 -1.79", "about_this_form": ["Its H is bonded as at charge +1, and metals nearby trap the two further electrons. Except in Ga-rich films with no In, such forms nearly always lie over their site's form at +1 in HSE06, even with the Fermi level at the conduction edge.", "The film doesn't go back once this defect is undone, so its changes include a lasting rearrangement."], "atoms": [{"line": "O 1s of atom 158", "is": "a hydroxyl's O", "neighbours_(and_how_many_O_each_metal_has)": "Ga at 1.91 Å (6 O), Ga at 2.13 Å (4 O), Ga at 2.18 Å (5 O); H at 0.978 Å", "from_the_defect_Å": 0.98, "in_the_perfect_film": "Ga at 1.78 Å (4 O), Ga at 1.98 Å (5 O), In at 2.11 Å (6 O)", "moved_from_there_Å": 1.52, "initial-state_shift_in_r²SCAN_eV": -0.08, "of_which_the_change_from_the_perfect_film_eV": 0.34, "shift_with_the_hole_eV": {"r²SCAN": 0.34, "LAK": 0.4, "HSE06": 0.31}}, {"line": "In 3d of atom 2", "is": "a metal with a share of the trapped electrons", "neighbours": "O at 2.11, 2.18, 2.22 and 2.47 Å; nearest metal Ga at 2.68 Å", "from_the_defect_Å": 3.66, "in_the_perfect_film": "O at 2.11, 2.14, 2.14, 2.18, 2.22 and 2.23 Å; nearest metal Ga at 3.15 Å", "moved_from_there_Å": 0.59, "s_electrons_gained_in_r²SCAN": 0.17, "initial-state_shift_in_r²SCAN_eV": 0.05, "of_which_the_change_from_the_perfect_film_eV": 0.42, "shift_with_the_hole_eV": {"r²SCAN": -0.37, "LAK": -0.38, "HSE06": -0.42}}], "other_atoms_within_4_Å": {"columns": "the atom (and its neighbours), its distance from the defect in Å, its initial-state shift in r²SCAN, and the change in that from the perfect film, in eV", "rows": ["O 135 (Ga3) 1.75 -0.50 -0.34", "O 93 (InGa2) 2.14 -0.50 -0.21", "Ga 63 (5 O, was 4 O) 2.23 -0.23 -0.15", "Ga 35 (6 O, was 5 O) 2.26 -0.15 -0.33", "O 167 (Ga3) 2.26 -0.27 -0.25", "Ga 17 (4 O) 2.33 -0.37 0.09", "Ga 52 (5 O) 2.65 -0.04 -0.07", "Ga 69 (5 O) 2.68 -0.36 -0.14", "O 141 (Ga3) 2.69 -0.39 -0.18", "O 74 (InGa2) 2.80 -0.47 -0.44", "Ga 28 (4 O) 2.94 -0.07 -0.13", "O 77 (Ga3) 3.08 -0.19 -0.07", "O 149 (Ga3) 3.14 0.15 0.09", "O 163 (Ga3) 3.46 -0.46 -0.28", "O 166 (In2Ga2) 3.48 0.33 0.52", "O 96 (Ga3) 3.53 -0.54 -0.04", "Ga 40 (4 O) 3.81 -0.34 -0.14", "O 111 (InGa2) 3.83 -0.14 -0.04", "O 175 (In2Ga2) 3.84 -0.03 -0.23", "Ga 42 (4 O) 3.85 0.28 0.42", "O 89 (Ga3, was Ga2) 3.92 0.24 1.03", "In 9 (6 O) 3.97 -0.09 0.01"]}, "initial-state_shifts_in_r²SCAN_of_the_cell's_107_O_other_than_a_hydroxyl's": {"mean_change_from_the_perfect_film_of_the_13_within_4_Å_eV": -0.03, "greatest_eV": {"here": 0.93, "at_the_same_sites_in_the_perfect_film": 0.94}, "number_over_+0.8_eV": {"here": 2, "at_the_same_sites_in_the_perfect_film": 2}}, "rough_addition_to_the_shifts_beside_the_defect_if_it_were_alone,_with_no_background_or_free_carriers,_as_a_point_charge_in_the_film's_calculated_static_permittivity_eV": -0.22, "mean_seconds_for_one_hole_on_16_vCPUs,_with_the_last_two_starting_from_r²SCAN's_orbitals": {"the start in PBEsol": 264, "r²SCAN": 390, "LAK": 530, "HSE06": 2848}, "run_times": ["r²SCAN ground state, with core levels and field gradients, in VASP, 2 runs (180 to 181 atoms): 636 to 642 s each on 16 vCPUs (AMD EPYC, Intel Xeon).", "single points with a core hole in r²SCAN, then LAK, then HSE06, in VASP, 2 runs (181 atoms): 2,724 to 5,343 s each on 16 vCPUs (AMD EPYC).", "LAK ground state, with core levels and field gradients, in VASP (181 atoms): 745 s on 16 vCPUs (Intel Xeon).", "HSE06 ground state, with core levels and field gradients, in VASP (181 atoms): 3,642 s on 16 vCPUs (AMD EPYC)."]}